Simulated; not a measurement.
{"series": "Core levels after adsorption of CF2 on hydroxylated HfO₂", "what_changes": "its form and face", "about": "These values are gathered from the members' own records, and the series may have further members that aren't given here. A pair of members is compared in the methods that have both. The methods disagree on it if two put it in opposite orders, each by more than any stated margin, and it's otherwise too close to tell if one is within that margin. Signs are counted likewise. A percentage is null where the mean size is within the margin. Agreement between methods doesn't show that they're right.", "quantities": [{"quantity": "F 1s binding energy from the clean face's vacuum level, in eV", "methods_and_checks": ["Plane-wave PAW DFT in VASP 6.6.1, as the difference of total energies with and without a core hole, corrected on a surface for the hole's periodic images. Each functional takes the same structure, which r²SCAN+rVV10 in our DFT code relaxed, mostly from a learned potential's proposal. Each element's binding energies are tied to one measured line, so the functionals' agreement on their size shows little, and it's their changes between members that test them. The runs have a frozen core, and on our test molecules r²SCAN's 2p shifts of Al, Si, P and S were on average 6 to 7% larger than all-electron PySCF's, by up to 0.6 eV, and some metals' were off by as large a share or more. A small shift whose initial- and final-state parts nearly cancel can be off by a larger one. A member with unlike atoms of an element gives the sort that its note names. Unless the quantity names an element, that atom can be of another element from one member to the next, as the one that binds comes first. Outside metals each face has its own zero, its vacuum level, so a change of binding energy between faces includes that of their potentials, and spectra wouldn't show it as it stands. Members can differ in their site and coverage, and their own records have the known errors."], "members": [{"member": "hydroxylated monoclinic HfO₂(-111), with 2.3 terminal OH and 2.3 bridging OH per nm²", "note": "1s of F in CF2, bonded to C, and to Hf of the surface; its sort is unchecked against measurements", "r²SCAN": 690.9, "HSE06": 690.86, "PBEsol": 690.93}, {"member": "amorphous HfO₂ with 6.7 OH per nm²", "note": "1s of F in CF2, bonded to C, and to Hf of the surface; its own record has a doubt; its sort is unchecked against measurements", "r²SCAN": 689.69, "HSE06": 689.65, "PBEsol": 689.75}], "agreement": {"margin": 0.1, "all methods": {"on_each_member's_sign": {"agree": 2, "disagree": 0}, "on_each_pair's_order": {"agree": 1, "disagree": 0}}, "HSE06 against r²SCAN": {"on_each_member's_sign": {"agree": 2, "disagree": 0}, "on_each_pair's_order": {"agree": 1, "disagree": 0}, "mean_difference": -0.04, "mean_absolute_difference_as_percent_of_the_mean_size": 0.0, "mean_absolute_difference_in_changes_between_members_as_percent_of_their_mean_size": 0.0}, "PBEsol against r²SCAN": {"on_each_member's_sign": {"agree": 2, "disagree": 0}, "on_each_pair's_order": {"agree": 1, "disagree": 0}, "mean_difference": 0.045, "mean_absolute_difference_as_percent_of_the_mean_size": 0.0, "mean_absolute_difference_in_changes_between_members_as_percent_of_their_mean_size": 2.5}}}, {"quantity": "shift from free CF2's F bonded to C, in eV", "methods_and_checks": ["Plane-wave PAW DFT in VASP 6.6.1, as the difference of total energies with and without a core hole, corrected on a surface for the hole's periodic images. Each functional takes the same structure, which r²SCAN+rVV10 in our DFT code relaxed, mostly from a learned potential's proposal. Each element's binding energies are tied to one measured line, so the functionals' agreement on their size shows little, and it's their changes between members that test them. The runs have a frozen core, and on our test molecules r²SCAN's 2p shifts of Al, Si, P and S were on average 6 to 7% larger than all-electron PySCF's, by up to 0.6 eV, and some metals' were off by as large a share or more. A small shift whose initial- and final-state parts nearly cancel can be off by a larger one. A member with unlike atoms of an element gives the sort that its note names. Unless the quantity names an element, that atom can be of another element from one member to the next, as the one that binds comes first. Outside metals each face has its own zero, its vacuum level, so a change of binding energy between faces includes that of their potentials, and spectra wouldn't show it as it stands. Members can differ in their site and coverage, and their own records have the known errors."], "members": [{"member": "hydroxylated monoclinic HfO₂(-111), with 2.3 terminal OH and 2.3 bridging OH per nm²", "note": "1s of F in CF2, bonded to C, and to Hf of the surface; counted from free CF2's F bonded to C; its sort is unchecked against measurements", "r²SCAN": -4.59, "HSE06": -4.6, "PBEsol": -4.6}, {"member": "amorphous HfO₂ with 6.7 OH per nm²", "note": "1s of F in CF2, bonded to C, and to Hf of the surface; counted from free CF2's F bonded to C; its own record has a doubt; its sort is unchecked against measurements", "r²SCAN": -5.79, "HSE06": -5.82, "PBEsol": -5.78}], "agreement": {"margin": 0.1, "all methods": {"on_each_member's_sign": {"agree": 2, "disagree": 0}, "on_each_pair's_order": {"agree": 1, "disagree": 0}}, "HSE06 against r²SCAN": {"on_each_member's_sign": {"agree": 2, "disagree": 0}, "on_each_pair's_order": {"agree": 1, "disagree": 0}, "mean_difference": -0.02, "mean_absolute_difference_as_percent_of_the_mean_size": 0.4, "mean_absolute_difference_in_changes_between_members_as_percent_of_their_mean_size": 1.7}, "PBEsol against r²SCAN": {"on_each_member's_sign": {"agree": 2, "disagree": 0}, "on_each_pair's_order": {"agree": 1, "disagree": 0}, "mean_difference": 0.0, "mean_absolute_difference_as_percent_of_the_mean_size": 0.2, "mean_absolute_difference_in_changes_between_members_as_percent_of_their_mean_size": 1.7}}}, {"quantity": "C 1s binding energy from the clean face's vacuum level, in eV", "methods_and_checks": ["Plane-wave PAW DFT in VASP 6.6.1, as the difference of total energies with and without a core hole, corrected on a surface for the hole's periodic images. Each functional takes the same structure, which r²SCAN+rVV10 in our DFT code relaxed, mostly from a learned potential's proposal. Each element's binding energies are tied to one measured line, so the functionals' agreement on their size shows little, and it's their changes between members that test them. The runs have a frozen core, and on our test molecules r²SCAN's 2p shifts of Al, Si, P and S were on average 6 to 7% larger than all-electron PySCF's, by up to 0.6 eV, and some metals' were off by as large a share or more. A small shift whose initial- and final-state parts nearly cancel can be off by a larger one. A member with unlike atoms of an element gives the sort that its note names. Unless the quantity names an element, that atom can be of another element from one member to the next, as the one that binds comes first. Outside metals each face has its own zero, its vacuum level, so a change of binding energy between faces includes that of their potentials, and spectra wouldn't show it as it stands. Members can differ in their site and coverage, and their own records have the known errors."], "members": [{"member": "hydroxylated monoclinic HfO₂(-111), with 2.3 terminal OH and 2.3 bridging OH per nm²", "note": "1s of C in CF2, bonded to 2 F, and to O and Hf of the surface; its sort is unchecked against measurements", "r²SCAN": 293.76, "HSE06": 293.98, "PBEsol": 293.74}, {"member": "amorphous HfO₂ with 6.7 OH per nm²", "note": "1s of C in CF2, bonded to 2 F, and to O and Hf of the surface; its own record has a doubt; its sort is unchecked against measurements", "r²SCAN": 292.98, "HSE06": 293.29, "PBEsol": 292.95}], "agreement": {"margin": 0.1, "all methods": {"on_each_member's_sign": {"agree": 2, "disagree": 0}, "on_each_pair's_order": {"agree": 1, "disagree": 0}}, "HSE06 against r²SCAN": {"on_each_member's_sign": {"agree": 2, "disagree": 0}, "on_each_pair's_order": {"agree": 1, "disagree": 0}, "mean_difference": 0.265, "mean_absolute_difference_as_percent_of_the_mean_size": 0.1, "mean_absolute_difference_in_changes_between_members_as_percent_of_their_mean_size": 11.5}, "PBEsol against r²SCAN": {"on_each_member's_sign": {"agree": 2, "disagree": 0}, "on_each_pair's_order": {"agree": 1, "disagree": 0}, "mean_difference": -0.025, "mean_absolute_difference_as_percent_of_the_mean_size": 0.0, "mean_absolute_difference_in_changes_between_members_as_percent_of_their_mean_size": 1.3}}}, {"quantity": "shift from free CF2's C bonded to 2 F, in eV", "methods_and_checks": ["Plane-wave PAW DFT in VASP 6.6.1, as the difference of total energies with and without a core hole, corrected on a surface for the hole's periodic images. Each functional takes the same structure, which r²SCAN+rVV10 in our DFT code relaxed, mostly from a learned potential's proposal. Each element's binding energies are tied to one measured line, so the functionals' agreement on their size shows little, and it's their changes between members that test them. The runs have a frozen core, and on our test molecules r²SCAN's 2p shifts of Al, Si, P and S were on average 6 to 7% larger than all-electron PySCF's, by up to 0.6 eV, and some metals' were off by as large a share or more. A small shift whose initial- and final-state parts nearly cancel can be off by a larger one. A member with unlike atoms of an element gives the sort that its note names. Unless the quantity names an element, that atom can be of another element from one member to the next, as the one that binds comes first. Outside metals each face has its own zero, its vacuum level, so a change of binding energy between faces includes that of their potentials, and spectra wouldn't show it as it stands. Members can differ in their site and coverage, and their own records have the known errors."], "members": [{"member": "hydroxylated monoclinic HfO₂(-111), with 2.3 terminal OH and 2.3 bridging OH per nm²", "note": "1s of C in CF2, bonded to 2 F, and to O and Hf of the surface; counted from free CF2's C bonded to 2 F; its sort is unchecked against measurements", "r²SCAN": -4.43, "HSE06": -4.58, "PBEsol": -4.38}, {"member": "amorphous HfO₂ with 6.7 OH per nm²", "note": "1s of C in CF2, bonded to 2 F, and to O and Hf of the surface; counted from free CF2's C bonded to 2 F; its own record has a doubt; its sort is unchecked against measurements", "r²SCAN": -5.21, "HSE06": -5.28, "PBEsol": -5.17}], "agreement": {"margin": 0.1, "all methods": {"on_each_member's_sign": {"agree": 2, "disagree": 0}, "on_each_pair's_order": {"agree": 1, "disagree": 0}}, "HSE06 against r²SCAN": {"on_each_member's_sign": {"agree": 2, "disagree": 0}, "on_each_pair's_order": {"agree": 1, "disagree": 0}, "mean_difference": -0.11, "mean_absolute_difference_as_percent_of_the_mean_size": 2.3, "mean_absolute_difference_in_changes_between_members_as_percent_of_their_mean_size": 10.3}, "PBEsol against r²SCAN": {"on_each_member's_sign": {"agree": 2, "disagree": 0}, "on_each_pair's_order": {"agree": 1, "disagree": 0}, "mean_difference": 0.045, "mean_absolute_difference_as_percent_of_the_mean_size": 0.9, "mean_absolute_difference_in_changes_between_members_as_percent_of_their_mean_size": 1.3}}}, {"quantity": "shift from the substrate's own line, of a surface atom that the species has changed, in eV", "methods_and_checks": ["Plane-wave PAW DFT in VASP 6.6.1, as the difference of total energies with and without a core hole, corrected on a surface for the hole's periodic images. Each functional takes the same structure, which r²SCAN+rVV10 in our DFT code relaxed, mostly from a learned potential's proposal. Each element's binding energies are tied to one measured line, so the functionals' agreement on their size shows little, and it's their changes between members that test them. The runs have a frozen core, and on our test molecules r²SCAN's 2p shifts of Al, Si, P and S were on average 6 to 7% larger than all-electron PySCF's, by up to 0.6 eV, and some metals' were off by as large a share or more. A small shift whose initial- and final-state parts nearly cancel can be off by a larger one. A member with unlike atoms of an element gives the sort that its note names. Unless the quantity names an element, that atom can be of another element from one member to the next, as the one that binds comes first. Outside metals each face has its own zero, its vacuum level, so a change of binding energy between faces includes that of their potentials, and spectra wouldn't show it as it stands. Members can differ in their site and coverage, and their own records have the known errors."], "members": [{"member": "hydroxylated monoclinic HfO₂(-111), with 2.3 terminal OH and 2.3 bridging OH per nm²", "note": "4f7/2 of surface Hf bonded to 5 O, and to C of the species; its sort is unchecked against measurements", "r²SCAN": -0.05, "HSE06": -0.04, "PBEsol": -0.04}, {"member": "amorphous HfO₂ with 6.7 OH per nm²", "note": "4f7/2 of surface Hf bonded to 6 O, and to F of the species; its own record has a doubt; its sort is unchecked against measurements", "r²SCAN": 0.43, "HSE06": 0.47, "PBEsol": 0.41}], "agreement": {"margin": 0.1, "all methods": {"on_each_member's_sign": {"agree": 1, "disagree": 0, "too_close_to_tell": 1}, "on_each_pair's_order": {"agree": 1, "disagree": 0}}, "HSE06 against r²SCAN": {"on_each_member's_sign": {"agree": 1, "disagree": 0, "too_close_to_tell": 1}, "on_each_pair's_order": {"agree": 1, "disagree": 0}, "mean_difference": 0.025, "mean_absolute_difference_as_percent_of_the_mean_size": 10.4, "mean_absolute_difference_in_changes_between_members_as_percent_of_their_mean_size": 6.2}, "PBEsol against r²SCAN": {"on_each_member's_sign": {"agree": 1, "disagree": 0, "too_close_to_tell": 1}, "on_each_pair's_order": {"agree": 1, "disagree": 0}, "mean_difference": -0.005, "mean_absolute_difference_as_percent_of_the_mean_size": 6.3, "mean_absolute_difference_in_changes_between_members_as_percent_of_their_mean_size": 6.3}}}]}